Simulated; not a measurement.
{"formula": "CaY3Ti4O12", "space_group": "P1", "property": "refractive index and optical absorption", "method": {"name": "r²SCAN+U by independent particles, moved to HSE06's gap, without excitons, local fields, phonons or spin–orbit coupling", "program": "dft", "known_error": "We have no test on magnets, and in our tests on 54 other crystals with direct gaps over 1.2 eV, it missed the refractive index measured below the gap by 3% on average."}, "notes": ["Those differ slightly, which adds to the error of any difference between the runs, and can by itself fail a check.", "In a magnet one shift for all transitions is crude, and those within an ion's own shell, which colour many such crystals, are missing.", "HSE06 can hold up moments and open a false gap in a compound that is really a metal, as many with one d electron or a mixed valence are.", "The onsets share the error of HSE06's gap. In our tests on seven magnetic oxides of Ti or V, HSE06's gap was 0.9 to 2.2 eV wider than the measured one.", "Coordinates of k are in the reciprocal axes of the conventional cell.", "The remaining notes are on the crystal's structure and ground state.", "r²SCAN+U can choose the wrong magnetic order, or give one to a crystal that really has none.", "A U can give moments to a compound with one d electron that really has none, as it does the metal SrVO₃, and VO₂, whose ions really pair.", "With a U, an order of the d orbitals can distort a crystal far more than it really does."], "caution": "The crystal's structure or ground state is in some doubt; see the notes after the results.", "values": {"refractive_index_at_long_wavelengths": 2.3, "electronic_permittivity": 5.3, "refractive_index_at_589_nm": 2.0, "refractive_index_at_589_nm_by_polarisation": {"at 12° from c": 1.5, "at 41° from a": 1.97, "at 42° from b": 2.52}, "birefringence_at_long_wavelengths": 0.093, "birefringence_at_589_nm": 1.025, "abbe_number": null, "onset_of_direct_absorption_at_1_per_μm_eV": 1.75, "onset_above_band_gap_eV": 0.14, "onset_of_direct_absorption_at_10_per_μm_eV": 1.87, "direct_absorption_at_589_nm_per_μm": 25, "efficiency_of_an_ideal_solar_cell_0.5_μm_thick_by_direct_absorption_percent": 25.0}, "structure": {"cell": {"a": 5.355, "b": 5.63, "c": 7.667, "alpha": 89.85, "beta": 89.94, "gamma": 89.98}, "sites": [["Ca", "1a", 0, 0, 0], ["Y", "1a", 0.0318, 0.1327, 0.495], ["Y", "1a", 0.4949, 0.6298, 0.4961], ["Y", "1a", 0.5336, 0.4926, 0.0014], ["Ti", "1a", 0.0121, 0.564, 0.7501], ["Ti", "1a", 0.0117, 0.5647, 0.2465], ["Ti", "1a", 0.5156, 0.0604, 0.7511], ["Ti", "1a", 0.5167, 0.0607, 0.2469], ["O", "1a", 0.1291, 0.5933, 0.9908], ["O", "1a", 0.2132, 0.8724, 0.3065], ["O", "1a", 0.2181, 0.8699, 0.6824], ["O", "1a", 0.3154, 0.3718, 0.3014], ["O", "1a", 0.3207, 0.3532, 0.6829], ["O", "1a", 0.4137, 0.0998, 0.9893], ["O", "1a", 0.6326, 0.0192, 0.505], ["O", "1a", 0.6906, 0.7569, 0.8022], ["O", "1a", 0.7003, 0.7428, 0.2008], ["O", "1a", 0.8034, 0.2578, 0.8019], ["O", "1a", 0.8124, 0.2549, 0.1998], ["O", "1a", 0.9004, 0.5245, 0.504]], "relaxed_in": "r²SCAN+U (U = 1.4 eV on Ti)", "starting_structure": "a calculated one from the Materials Project"}, "ground_state": {"method": "r²SCAN+U", "program": "dft", "energy_above_hull_meV_per_atom": 0, "magnetic_order": "ferromagnetic"}, "notes_on_the_results": {"notes": ["Every transition is moved up by 0.78 eV, which makes the least direct gap 1.68 eV, as in HSE06. The band gap in HSE06 is 1.61 eV, and without a phonon or the flip of a spin nothing is absorbed between the two.", "The transition across r²SCAN+U's least direct gap, at the zone-boundary point k = (0.5, 0, 0.5), is weak: its Kane energy 2|p|²/m is 0.01 eV, as a mean over polarisations. No transition at that point up to 3.0 eV higher has a mean Kane energy of 1 eV.", "The polarisations' onsets lie close together: their spread, from where one reaches 1 per μm to where all do, is 0.07 eV.", "Up to 9 eV, the mean ε₂, smoothed by 0.1 eV, has peaks of 4.8 at 2.0 eV and 4.2 at 6.5 eV.", "Light of 589 nm lies above the direct gap, so the index there is the real part of a complex one, which we haven't tested and which can change fast with the wavelength. The mean index doesn't rise from 656 nm to 486, where it is 3.10 and 2.05, so it has no Abbe number.", "The mean indices, the absorption, its onsets and the efficiency are from n and k averaged over the three principal polarisations, whose permittivities are the eigenvalues of the complex tensor. The electronic permittivity is the mean of those eigenvalues in the static limit, and so needn't be the mean index squared. At 589 nm the three polarisations have indices of 1.46, 2.08 and 2.45, and coefficients 4πk/λ of 26, 35 and 13 per μm. The principal polarisations aren't all linear here, so their indices differ from those of linear ones, which give the birefringence. Where the polarisations differ much, a real film or powder can be far from their mean, depending on its grains' size and orientation.", "Sunlight (AM1.5G) offers 25.2 mA/cm² above the band gap of 1.61 eV, of which a film 500 nm thick on a mirror, with no reflection at its front, absorbs 20.8 by direct transitions. With only the radiative loss of a perfect absorber with that gap, a film's efficiency would be 25.0%.", "The remaining notes are on the crystal's structure and ground state.", "The crystal's relaxation began in space group Pm with 20 atoms in the primitive cell, and didn't keep that symmetry."]}, "run_times": {"this_property": ["HSE06 single point with band energies (20 atoms, 32 k-points, bands at 3 k-points, spin-polarised): 2.6 min on 16 vCPUs (Intel Xeon).", "PBEsol+U single point (20 atoms, 12 k-points, spin-polarised): 20 s on 4 vCPUs (Intel Xeon).", "PBEsol+U single point (20 atoms, 12 k-points, spin-polarised): 8 s on 16 vCPUs (Intel Xeon).", "PBEsol+U search for the lowest filling of the orbitals (20 atoms, 12 k-points, spin-polarised, light settings): 1.9 min on 4 vCPUs (Intel Xeon).", "HSE06 single point with band energies (20 atoms, 32 k-points, bands at 3 k-points, spin-polarised): 6.5 min on 16 vCPUs (Intel Xeon).", "r²SCAN+U single point with independent-particle optics, 2 runs (20 atoms, 180 k-points, spin-polarised): 6.1 min (1 k-point for the optics, 66 empty bands) and 46 min (94 empty bands, k·p interpolation between the k-points) on 16 vCPUs (Intel Xeon).", "Together these used 17 vCPU-hours."]}}